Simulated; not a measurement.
{"formula": "SrCa7Mn5Ti3O23", "space_group": "P1", "property": "relaxed structure and formation energy", "method": {"name": "r²SCAN+U (U = 1.7 eV on Mn and 1.4 eV on Ti)", "program": "dft", "known_error": "On oxides and halides with a U in our tests, it missed measured formation enthalpies by 0.03 eV per atom and volumes by 1% on average. Its competing phases and elements may have used any of our builds. Put on one zero, their energies agreed within 0.13 meV per atom in nine of ten, but about one magnetic run in fifty ended in another state."}, "notes": ["A learned potential took the relaxation's first steps, and DFT finished it. No distortion of lower symmetry was looked for, except any that an order of spins or orbitals brings, so the crystal may be unstable against one.", "The hull is built from a list of measured and predicted phases of these elements, in the same method. Most of those were relaxed by a learned potential and then loosely by DFT, which in a few left the potential's cell as it was.", "The energies of the metals with a U, and of O₂, F₂ and Cl₂, each have a shift that is fitted to measured formation enthalpies.", "The states at the Fermi level are averaged over about 0.1 eV.", "A label such as Ca1 counts that element's sites, in the structure's order.", "The formation energy is relative to fcc Sr (ferromagnetic in r²SCAN, unlike the real metal; the moments lower that metal by about 8 meV per Sr atom), fcc Ca, Mn's fitted energy, Ti's fitted energy and O₂'s fitted energy.", "r²SCAN+U can choose the wrong magnetic order, or give one to a crystal that really has none."], "caution": "Some of these results are doubtful; see the notes after them.", "values": {"formation_energy_eV_per_atom": -2.888, "energy_above_hull_meV_per_atom": 40, "band_gap_eV": 0.0, "states_at_fermi_level_per_eV_per_atom": 0.04, "unenhanced_sommerfeld_coefficient_mJ_per_K2_per_mol_of_atoms": 0.1, "density_g_per_cm3": 4.38, "volume_Å3_per_atom": 11.23, "magnetic_order": "ferromagnetic", "kind_of_order_is_decided_in_this_method": true, "net_moment_μB_per_formula_unit": 17.0, "dimensions_of_bonding": 3, "is_polar": true, "nearest_neighbours_Å": {"Ti–O": 1.76, "Mn–O": 1.87, "Ca–O": 2.31, "Sr–O": 2.45}, "neighbours": {"Sr": "12 O at 2.45 to 3.11 Å [distorted SrO₁₂ cuboctahedron]", "Ca1": "8 O at 2.32 to 2.73 Å [3 more O at 3.03 to 3.11 Å]", "Ca2": "8 O (7 at 2.32 to 2.55 and 1 at 2.87 Å) [2 more O at 3.00 to 3.07 Å]", "Ca3": "11 O at 2.34 to 3.14 Å [1 more O at 3.32 Å]", "Ca4": "11 O at 2.35 to 3.21 Å and 3 Mn (1 at 3.01, 1 at 3.12 and 1 at 3.18 Å)", "Ca5": "8 O at 2.37 to 2.66 Å [1 more O at 3.07 Å]", "Ca6": "10 O at 2.33 to 2.96 Å [1 more O at 3.20 Å]", "Ca7": "9 O at 2.31 to 2.91 Å [2 more O at 3.11 to 3.19 Å]", "Mn1": "5 O at 1.91 to 2.01 Å [MnO₅ square pyramid]", "Mn2, Mn3 and Mn4": "6 O at 1.87 to 1.98 Å [MnO₆ octahedron, angles 84 to 96°]", "Mn5": "6 O at 1.89 to 1.95 Å [MnO₆ octahedron]", "Ti1": "5 O at 1.76 to 1.98 Å [TiO₅ square pyramid]", "Ti2 and Ti3": "6 O at 1.92 to 2.03 Å [TiO₆ octahedron, angles 84 to 96°]", "O1, O16 and O17": "1 Ti at 1.76 to 1.94 Å, 1 Mn at 1.90 to 2.01 Å (Ti–O–Mn 154 to 164°), 2 Ca at 2.37 to 2.66 Å and 1 Sr at 2.45 to 2.72 Å", "O2": "2 Mn at 1.91 and 1.97 Å (165° apart), 3 Ca (1 at 2.37, 1 at 2.82 and 1 at 3.09 Å) and 1 Sr at 2.48 Å", "O3": "2 Mn at 1.96 and 1.98 Å (158° apart), 2 Ca at 2.41 and 2.51 Å and 1 Sr at 2.64 Å", "O4": "1 Ti at 1.92 Å, 1 Mn at 1.96 Å (Ti–O–Mn 148°) and 2 Ca at 2.33 and 2.46 Å", "O5 and O22": "1 Mn at 1.90 to 1.95 Å, 1 Ti at 1.96 to 1.98 Å (Mn–O–Ti 158 to 160°), 2 Ca (1 at 2.33 to 2.40 and 1 at 2.69 to 2.95 Å) and 1 Sr at 2.67 to 2.70 Å", "O6, O9, O10 and O20": "2 Mn at 1.90 to 1.95 Å (155 to 157° apart) and 3 Ca at 2.33 to 2.77 Å", "O7 and O14": "2 Mn at 1.91 to 1.94 Å (155 to 159° apart) and 3 Ca (2 at 2.32 to 2.47 and 1 at 2.87 to 2.90 Å)", "O8": "2 Ti at 1.93 and 1.96 Å (164° apart) and 4 Ca at 2.55 to 3.20 Å", "O11 and O12": "1 Mn at 1.87 to 1.91 Å, 1 Ti at 1.95 to 1.96 Å (Mn–O–Ti 156 to 157°) and 3 Ca at 2.38 to 2.69 Å", "O13": "2 Ti at 1.93 and 1.95 Å (159° apart) and 3 Ca (1 at 2.41, 1 at 2.48 and 1 at 2.90 Å)", "O15": "1 Mn at 1.89 Å, 1 Ti at 1.98 Å (Mn–O–Ti 163°) and 4 Ca (3 at 2.33 to 2.59 and 1 at 2.91 Å)", "O18": "2 Mn at 1.94 Å (161° apart), 3 Ca (1 at 2.31, 1 at 2.42 and 1 at 2.92 Å) and 1 Sr at 2.79 Å", "O19": "2 Ti at 1.92 and 1.93 Å (156° apart) and 2 Ca at 2.42 and 2.43 Å", "O21": "2 Mn at 1.94 and 1.95 Å (160° apart), 3 Ca (1 at 2.35, 1 at 2.48 and 1 at 2.51 Å) and 1 Sr at 3.02 Å", "O23": "2 Ti at 1.91 and 2.03 Å (144° apart), 2 Ca at 2.35 and 2.62 Å and 1 Sr at 2.90 Å"}, "shortest_distances_of_other_pairs_Å": {"Ca–Ti": 3.14, "Sr–Ti": 3.21, "Sr–Mn": 3.24, "Ca–Ca": 3.59, "Mn–Ti": 3.67, "Sr–Ca": 3.67, "Mn–Mn": 3.74, "Ti–Ti": 3.74}, "lowest_mixture_of_other_formulas": [{"formula": "CaTiO3", "space_group": "Pnma", "share_of_atoms": 0.299, "formation_energy_eV_per_atom": -3.455, "structure_is_from": "the Materials Project"}, {"formula": "Ca2MnO4", "space_group": "I4_1/acd", "share_of_atoms": 0.254, "formation_energy_eV_per_atom": -2.784, "structure_is_from": "the Materials Project"}, {"formula": "CaMn2O4", "space_group": "Pbcm", "share_of_atoms": 0.179, "formation_energy_eV_per_atom": -2.469}, {"formula": "Ca2Mn3O8", "space_group": "C2/m", "share_of_atoms": 0.139, "formation_energy_eV_per_atom": -2.432, "structure_is_from": "the Materials Project"}, {"formula": "Sr3MnTi2O9", "space_group": "P-3m1", "share_of_atoms": 0.128, "formation_energy_eV_per_atom": -3.16, "structure_is_from": "Alexandria"}], "energy_above_that_mixture_meV_per_atom": 40}, "structure": {"cell": {"a": 7.578, "b": 7.592, "c": 7.61, "alpha": 89.83, "beta": 89.72, "gamma": 89.86}, "sites": [["Sr", "1a", -0.001, -0.0003, -0.0017], ["Ca", "1a", 0.4656, 0.5137, 0.9773], ["Ca", "1a", 0.4813, 0.5232, 0.4822], ["Ca", "1a", 0.5092, 0.0003, 0.0079], ["Ca", "1a", 0.5082, 0.9954, 0.5294], ["Ca", "1a", 0.9653, 0.5141, 0.9662], ["Ca", "1a", 0.966, 0.5082, 0.4939], ["Ca", "1a", 0.9903, 0.9865, 0.5162], ["Mn", "1a", 0.2347, 0.2592, 0.7488], ["Mn", "1a", 0.2392, 0.7535, 0.7424], ["Mn", "1a", 0.2397, 0.7556, 0.2515], ["Mn", "1a", 0.7329, 0.2579, 0.7485], ["Mn", "1a", 0.7342, 0.7541, 0.7491], ["Ti", "1a", 0.2299, 0.265, 0.231], ["Ti", "1a", 0.7363, 0.2563, 0.2547], ["Ti", "1a", 0.7391, 0.7532, 0.2468], ["O", "1a", 0.1918, 0.302, 0.0064], ["O", "1a", 0.2028, 0.0104, 0.7423], ["O", "1a", 0.2056, 0.719, 0.9987], ["O", "1a", 0.2099, 0.5049, 0.3067], ["O", "1a", 0.2748, 0.0077, 0.2212], ["O", "1a", 0.2814, 0.7886, 0.4953], ["O", "1a", 0.2798, 0.5036, 0.7111], ["O", "1a", 0.4818, 0.2967, 0.2363], ["O", "1a", 0.4824, 0.2159, 0.7787], ["O", "1a", 0.4863, 0.7902, 0.7843], ["O", "1a", 0.4864, 0.7136, 0.216], ["O", "1a", 0.6962, 0.2886, 0.5071], ["O", "1a", 0.6977, 0.0052, 0.2736], ["O", "1a", 0.7047, 0.506, 0.7849], ["O", "1a", 0.7061, 0.7306, 0.5036], ["O", "1a", 0.761, 0.2313, 0.0017], ["O", "1a", 0.7633, 0.7788, 0.9962], ["O", "1a", 0.7631, 0.0062, 0.7186], ["O", "1a", 0.7861, 0.5047, 0.2308], ["O", "1a", 0.985, 0.2935, 0.713], ["O", "1a", 0.9871, 0.7221, 0.7159], ["O", "1a", 0.9925, 0.791, 0.2814], ["O", "1a", 0.9946, 0.2182, 0.3108]], "relaxed_in": "r²SCAN+U (U = 1.7 eV on Mn and 1.4 eV on Ti)", "before_relaxation": {"source": "a calculated one from the Alexandria database", "space_group": "P1", "cell": {"a": 7.677, "b": 7.684, "c": 7.718, "alpha": 89.79, "beta": 89.48, "gamma": 89.87}, "sites": [["Sr", "1a", 0, 0, 0], ["Ca", "1a", 0.4627, 0.5155, 0.9777], ["Ca", "1a", 0.4807, 0.5232, 0.477], ["Ca", "1a", 0.5123, 0.0011, 0.0122], ["Ca", "1a", 0.5122, 0.995, 0.5319], ["Ca", "1a", 0.9628, 0.5143, 0.9662], ["Ca", "1a", 0.9636, 0.5066, 0.4902], ["Ca", "1a", 0.9914, 0.986, 0.5142], ["Mn", "1a", 0.2347, 0.2599, 0.7502], ["Mn", "1a", 0.2394, 0.7538, 0.7417], ["Mn", "1a", 0.24, 0.7561, 0.2505], ["Mn", "1a", 0.7328, 0.2582, 0.7493], ["Mn", "1a", 0.7346, 0.7538, 0.7494], ["Ti", "1a", 0.2282, 0.2655, 0.2303], ["Ti", "1a", 0.7341, 0.256, 0.2548], ["Ti", "1a", 0.7399, 0.7532, 0.2467], ["O", "1a", 0.19, 0.3055, 0.008], ["O", "1a", 0.1969, 0.0117, 0.7401], ["O", "1a", 0.2025, 0.7165, 0.9981], ["O", "1a", 0.2114, 0.5031, 0.3094], ["O", "1a", 0.2729, 0.0087, 0.2158], ["O", "1a", 0.2854, 0.7919, 0.4942], ["O", "1a", 0.2874, 0.5031, 0.7103], ["O", "1a", 0.4813, 0.2938, 0.2361], ["O", "1a", 0.4824, 0.2102, 0.7803], ["O", "1a", 0.4866, 0.7949, 0.788], ["O", "1a", 0.4877, 0.7142, 0.2132], ["O", "1a", 0.6948, 0.291, 0.5063], ["O", "1a", 0.699, 0.0049, 0.2761], ["O", "1a", 0.7027, 0.506, 0.7917], ["O", "1a", 0.7039, 0.7283, 0.5029], ["O", "1a", 0.7613, 0.2284, 0.0045], ["O", "1a", 0.766, 0.7812, 0.9981], ["O", "1a", 0.7668, 0.0062, 0.7156], ["O", "1a", 0.7839, 0.5042, 0.2304], ["O", "1a", 0.985, 0.2996, 0.713], ["O", "1a", 0.9874, 0.7178, 0.7124], ["O", "1a", 0.9912, 0.7897, 0.2829], ["O", "1a", 0.9953, 0.2187, 0.3113]]}}, "notes_on_the_results": {"notes": ["Through its 12 O, Sr shares faces with 6 Ca, 5 Mn and 3 Ti, and corners with 10 Ca. Through its 8 to 11 O, each Ca shares faces with 0 to 2 Sr, 1 to 4 Ca, 1 to 4 Mn and 0 to 2 Ti, edges with 1 to 4 Ca, 1 to 3 Mn and 1 to 3 Ti, and corners with 0 to 4 Sr, 5 to 8 Ca, 0 to 1 Mn and 0 to 2 Ti. Through its 5 to 6 O, each Mn shares faces with 1 Sr and 1 to 5 Ca, edges with 2 to 5 Ca, and corners with 0 to 1 Ca, 2 to 6 Mn (Mn–O–Mn 155 to 165°) and 0 to 4 Ti. Through its 5 O, Ti1 shares a face with 1 Sr, edges with 5 Ca, and corners with 2 Ca, 3 Mn and 2 Ti (Ti–O–Ti 144 to 164°). Through its 6 O, Ti2 shares faces with 1 Sr and 3 Ca, edges with 3 Ca, and corners with 1 Ca, 2 Mn and 4 Ti (Ti–O–Ti 144 to 164°). Through its 6 O, Ti3 shares faces with 1 Sr and 4 Ca, edges with 2 Ca, and corners with 1 Ca, 4 Mn and 2 Ti (Ti–O–Ti 156 to 159°).", "No other structure of this formula was found to lie lower.", "Occupations of the d shells' natural orbitals, out of 1 for each spin, with U = 1.7 eV on Mn and 1.4 eV on Ti: Mn1, majority 1.00, 0.99 × 2, 0.94, 0.51 and minority 0.25, 0.14, 0.11, 0.09 × 2; Mn2, majority 1.00, 0.99 × 2, 0.63, 0.57 and minority 0.25 × 2, 0.12, 0.11, 0.10; Mn3, majority 0.99 × 3, 0.59, 0.47 and minority 0.30, 0.28, 0.13, 0.12, 0.11; Mn4, majority 0.99 × 3, 0.60, 0.48 and minority 0.29, 0.27, 0.13, 0.12 × 2. Other sites are left out.", "The electrons with a U may settle in several states, and this is the lowest that a search found in this cell.", "Its Fermi level lies about 0.8 eV above a gap of about 0.4 eV, with 1 electron between them for every 39 atoms.", "The crystal comes out as a metal with its U, which suits insulators: a U favours moments, and an order of charges or orbitals that would open a gap can be missed."]}, "run_times": {"relaxation_and_ground_state": ["The learned potential PET-OMat, first guess at the structure, which DFT may not use (39 atoms): 14 s on 4 vCPUs (AMD EPYC).", "r²SCAN+U single point, 66 runs (spin-polarised): from 23 s (39 atoms, 16 k-points, light settings) to 8.2 min (78 atoms, 36 k-points, light settings) on 16 vCPUs (AMD EPYC), summing to 2.0 h.", "r²SCAN+U search for the lowest filling of the orbitals, 2 runs (39 atoms, 8 k-points, spin-polarised, light settings): 22 to 37 s each on 16 vCPUs (AMD EPYC).", "r²SCAN+U relaxation, 10 runs (spin-polarised): from 3.8 min (39 atoms, 96 k-points, 6 steps) to 15 min (78 atoms, 100 k-points, 5 steps) on 16 vCPUs (AMD EPYC), summing to 64 min.", "r²SCAN+U single point with band energies, 2 runs (39 atoms, 200 k-points, spin-polarised): 3.9 min (bands at 14 k-points) and 7.1 min (bands at 220 k-points) on 16 vCPUs (AMD EPYC).", "Together these used 53 vCPU-hours."]}}